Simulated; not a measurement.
{"formula": "Y5IrCu4", "space_group": "P4/mmm", "property": "orbital make-up of the electronic states", "method": {"name": "r²SCAN, with Löwdin's projections of the states", "program": "our DFT code", "known_error": "In our tests on 61 crystals, our DFT code and VASP agreed within 0.05 eV on a centre and 1 point on a share nine times in ten, but another choice of orbitals often changes a share by 10 to 60% of itself, and typically moves a centre by 0.1 eV, or by 0.3 for an early metal's d and 0.7 for a metal's p."}, "notes": ["Our DFT code projects the states on free atoms' orbitals, made orthogonal by Löwdin's method, and our own script averages over energy, so counts and shares are approximate.", "A shell's centre is the mean energy of the middle 80% of its filled states, over all its element's atoms, and its marks are the means around their 10% and 90% points. Its count includes its share of the bonds, so a formally empty shell has one too.", "Energies are from the Fermi level, and states are counted down to −12 eV, or −17 for Y 4d. A shell may have gaps between its marks, so its centre is a mean and needn't be a level. Weight in a distant band can pull a mark far out, and the centre too.", "Densities of states are of both spins, and are converged to about 5%, except beside narrow peaks and in dips. Those at the Fermi level are averaged over about 0.1 eV, so beside a steep edge they take in its tail.", "The rest of the states lies in shells that aren't named, such as most elements' outer s, or in no orbital, as between the atoms. Most metals' empty p shells aren't projected on, so their neighbours' counts and shares take in part of that weight.", "The d shell of Y is wide enough to take in part of the neighbours' states, so its weight in the filled states and at the Fermi level can be too high.", "These states are calculated without spin–orbit coupling, which would split Ir 5d."], "structure": {"cell": {"a": 3.456, "c": 17.303}, "sites": [["Y", "1a", 0, 0, 0], ["Y", "2g", 0, 0, 0.2009], ["Y", "2g", 0, 0, 0.4038], ["Ir", "1d", 0.5, 0.5, 0.5], ["Cu", "2h", 0.5, 0.5, 0.0991], ["Cu", "2h", 0.5, 0.5, 0.3002]], "relaxed_in": "r²SCAN", "starting_structure": "a calculated one from the Alexandria database"}, "values": {"filled_shells": {"Y 4d": {"electrons_per_atom": 2.2, "centre_eV": -2.17, "lower_mark_eV": -4.1, "upper_mark_eV": -0.3}, "Ir 5d": {"electrons_per_atom": 8.0, "centre_eV": -2.56, "lower_mark_eV": -3.7, "upper_mark_eV": -1.4}, "Cu 3d": {"electrons_per_atom": 9.7, "centre_eV": -3.16, "lower_mark_eV": -3.6, "upper_mark_eV": -2.7}}, "states_at_the_fermi_level_per_eV_per_atom": 0.67, "mean_states_per_eV_per_atom_in_ranges_from_the_fermi_level": {"−1.5 to 0 eV": 0.52, "−0.3 to 0 eV": 0.62, "0 to 0.3 eV": 0.64, "0 to 1.5 eV": 0.67}, "shares_at_the_fermi_level_percent": {"Y 4d": 54, "Ir 5d": 12, "Cu 3d": 6, "the rest": 28}, "states_at_the_fermi_level_per_eV_per_atom_of_its_element": {"Y 4d": 0.72, "Ir 5d": 0.82, "Cu 3d": 0.1}}, "ground_state": {"method": "r²SCAN", "program": "our DFT code", "energy_above_hull_meV_per_atom": 46, "magnetic_order": "none"}, "notes_on_the_results": {"notes": ["Within 1.5 eV of the Fermi level the density of states, per eV and atom and averaged over about 0.1 eV, is highest (1.35) at +0.70 eV. It stays above half of that from +0.48 to +0.93 eV. Within 1.5 eV of the Fermi level it is lowest (0.28) at −1.45 eV."]}, "run_times": {"this_property": ["Our DFT code, r²SCAN single point with density of states (10 atoms, 300 k-points, 1,444-point k-mesh for the density of states): 26 s on 16 vCPUs (AMD EPYC)."]}}